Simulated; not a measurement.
{"material": "amorphous SiO₂/largely crystalline HfO₂ with an oxide layer of B, at 3.6×10¹⁴ cations/cm²", "family": "thinner and thicker dipole layers between amorphous silica and largely crystalline hafnia", "design": {"dopant": "B", "codopant": null, "share": 50, "cations": 4}, "added_cations_1e14_per_cm2": {"B": 3.63}, "method": "Learned potentials made this structure. NEP89 quenched the two films, and PET-MAD relaxed them, and then, with every mass set to 25 u, melted the middle of the stack at 5000 K, held it at 3200 K for 4.5 ps, cooled it to 1400 K in 9 ps and then to 100 K, and relaxed it. r²SCAN at 500 eV (PAW, Γ point, dipole correction) then relaxed it for up to 12 steps, towards 0.12 eV/Å. Atoms tagged 0 stayed where the potentials put them, and those tagged 2 moved as one body. The undoped stacks' and crystalline oxides' values were calculated beforehand in the DFT code, with the same PAW files. A threshold shift is the vacuum step of a blank, which is the same stack with a layer of HfO₂, less this stack's. The blank's layer has as many cations as this one. What HSE06 adds to the blank is taken from a blank with eight. No cell was tested for whether bonds still join the silica to the hafnia.", "check_against_measurements": "At this dose the method failed its check. With La, Al and Y, mean shifts from the blank were 0.165 V off, where predicting no shift gives 0.166, though the three came out in the measured order. From the stack with no layer, which wasn't the check's zero, they were 0.05 V off. The measured values were interpolated or scaled from other doses, and the other elements and quantities are unchecked at this one. No measured shift was compared for B.", "limits": "There is no silicon channel, gate metal or fixed charge, and the layer was put at the interface by hand. The potentials have no explicit long-range electrostatics. PET-MAD's energies favour large dipoles more than r²SCAN's do, so it probably exaggerates differences between layers. The slab's free faces can set its gap. The melt's height is fixed by an assumed volume for each oxide, which the added thickness mostly repeats.", "note": "This is one small glass. Its step scatters from glass to glass by 0.6 to 1.2 V, depending on the layer, so only the mean of many is a prediction. A state's shares are as the DFT code divides it among the atoms, and another division would give other shares.", "zero_of_the_shifts": "The blank only adds HfO₂ to HfO₂, which should shift nothing, yet its vacuum step lies 0.21 ± 0.05 V from that of the stack with no layer, for an unknown cause. So the zero of these shifts is unsure by about that much, and those from the blank were mostly more negative than the measured ones. This layer's mean shift is negative from the blank and positive from the stack with no layer, so the calculation doesn't show which way it moves a threshold.", "threshold_shift_of_all_cells_V": {"mean": -0.098, "standard_error": 0.08, "cells": 127, "mean_from_the_stack_with_no_layer": 0.111}, "r2SCAN": {"vacuum_step_hafnia_less_silica_eV": -1.106, "slab_gap_eV": 4.52, "highest_filled_state_shares": {"O": 0.93, "Si": 0.0, "Hf": 0.07, "B": 0.0}, "lowest_empty_state_shares": {"O": 0.39, "Si": 0.0, "Hf": 0.61, "B": 0.01}, "threshold_shift_V": 0.148, "largest_force_left_eV_per_angstrom": 0.103, "dopants": {"B": {"effective_coordination_number": 2.72, "oxygen_bond_angstrom": 1.344, "share_of_its_oxygens_on_Si": 0.27, "share_of_its_oxygens_on_Hf": 0.82}}, "Si_O_Si_bridges": 46, "oxygens_on_one_Si": 4, "O_O_bonds": 0}, "structure_from_the_learned_potentials": {"cell_angstrom": [10.5, 10.5, 28.0], "elements": "O O O Si O O Si Si O O O O O O Si O O Si Si O O O Si O O Si Si Si Si O O O Si Si O O O O O O O O O Si O Si O O O O O O Si Si Si O Si O Si O Si O O Si O Si Si O O O O O O O Hf O O O Hf O O O Hf O O O O Hf Hf Hf O Hf Hf Hf O Hf Hf O Hf O Hf Hf O O O Hf Hf O O O O O Hf O O O Hf O O O Hf Hf O Hf O Hf Hf O O O O O O O O O Hf O O O O O O O B B O B O O O O O B", "tags": "0010101110110011100001100000111101010111100011001100110001111111000011002121222112111212221121211121112122122111121222122221211111122211222212121111111111", "positions_angstrom": [[1.993, 1.491, 9.073], [4.124, 2.274, 7.676], [2.594, 8.454, 12.607], [9.264, 4.665, 6.152], [8.932, 9.27, 10.441], [5.684, 2.677, 5.645], [4.64, 9.958, 9.722], [3.67, 3.857, 11.462], [7.821, 1.06, 10.281], [8.797, 4.752, 7.707], [7.643, 7.93, 12.178], [0.84, 5.838, 10.08], [2.145, 7.383, 8.136], [10.11, 0.345, 8.829], [6.389, 5.102, 10.844], [1.229, 10.4, 11.752], [3.488, 3.559, 9.894], [0.971, 0.713, 8.066], [4.201, 2.12, 6.07], [4.209, 0.537, 5.708], [8.827, 8.846, 6.162], [3.629, 2.47, 12.315], [8.648, 10.472, 9.401], [0.707, 1.694, 6.783], [6.186, 9.282, 6.141], [2.077, 8.446, 6.904], [9.853, 7.606, 6.471], [4.667, 9.713, 6.529], [4.617, 1.217, 12.031], [5.102, 7.923, 12.566], [7.775, 4.878, 11.677], [6.563, 4.465, 9.365], [0.854, 7.152, 9.101], [8.954, 3.772, 11.437], [7.365, 2.613, 7.776], [5.134, 4.512, 11.657], [4.688, 10.034, 8.118], [5.922, 9.191, 10.388], [0.655, 6.387, 12.868], [0.949, 8.277, 10.292], [4.281, 10.431, 12.943], [10.065, 7.369, 8.098], [2.804, 2.816, 5.498], [7.881, 3.848, 8.693], [3.276, 9.246, 10.204], [7.598, 1.314, 11.875], [1.689, 9.894, 7.508], [1.978, 3.761, 7.774], [10.444, 4.158, 11.831], [6.117, 6.643, 10.513], [3.549, 8.567, 6.228], [7.71, 10.076, 8.165], [4.023, 8.846, 13.333], [0.994, 5.365, 11.663], [2.926, 2.761, 8.643], [8.186, 3.61, 5.479], [1.425, 3.113, 6.389], [4.586, 0.913, 10.426], [8.669, 9.148, 12.022], [7.937, 10.452, 12.655], [6.193, 7.954, 11.414], [8.61, 2.473, 12.335], [6.118, 1.77, 12.282], [2.021, 9.066, 11.194], [9.304, 6.249, 5.735], [7.235, 2.443, 6.153], [7.643, 9.903, 6.554], [7.726, 0.898, 5.863], [8.919, 3.423, 9.856], [2.506, 4.854, 11.927], [0.268, 4.088, 5.818], [0.856, 7.983, 5.92], [8.287, 4.82, 22.469], [9.149, 10.308, 16.569], [1.742, 3.068, 22.093], [1.59, 4.788, 18.423], [8.284, 1.321, 22.464], [0.271, 10.069, 20.707], [9.657, 8.318, 20.994], [3.815, 10.237, 16.833], [10.04, 9.108, 12.896], [0.269, 3.07, 20.705], [7.878, 6.507, 18.244], [6.858, 1.469, 18.221], [9.333, 4.799, 18.891], [2.994, 10.076, 20.509], [4.05, 8.342, 18.665], [1.743, 10.069, 22.095], [1.743, 6.567, 22.088], [6.994, 6.568, 22.096], [1.181, 10.113, 16.845], [2.718, 3.083, 18.349], [4.409, 8.32, 20.991], [2.637, 10.115, 18.441], [3.037, 8.321, 22.461], [0.132, 1.424, 17.278], [5.116, 5.053, 17.02], [0.698, 0.209, 14.101], [6.99, 3.068, 22.093], [3.691, 6.494, 16.766], [4.969, 8.371, 16.746], [8.105, 3.128, 18.454], [0.594, 1.32, 22.521], [1.555, 1.344, 18.735], [3.037, 4.818, 22.459], [9.657, 1.319, 20.993], [7.886, 10.078, 18.206], [5.846, 8.322, 22.521], [5.519, 3.068, 20.703], [1.513, 8.404, 18.959], [7.119, 8.348, 18.645], [9.304, 3.056, 16.86], [5.195, 1.165, 17.078], [2.996, 6.57, 20.505], [4.211, 8.527, 14.883], [5.522, 6.57, 20.707], [4.404, 1.318, 20.993], [0.596, 4.821, 22.519], [6.233, 6.76, 16.867], [8.245, 10.069, 20.51], [6.992, 10.069, 22.093], [9.655, 4.819, 20.994], [8.287, 8.319, 22.467], [0.028, 4.872, 16.917], [0.596, 8.316, 22.52], [2.632, 6.55, 18.457], [0.048, 9.369, 15.408], [8.949, 6.112, 16.7], [0.518, 7.594, 14.882], [4.104, 1.259, 18.86], [6.773, 4.61, 18.155], [8.244, 6.569, 20.511], [0.272, 6.568, 20.699], [5.845, 4.819, 22.518], [9.355, 1.296, 18.853], [1.344, 2.94, 16.797], [4.408, 4.818, 20.989], [5.843, 1.318, 22.52], [2.99, 3.064, 20.506], [3.036, 1.32, 22.469], [4.089, 4.91, 18.841], [8.241, 3.072, 20.509], [9.621, 8.188, 18.724], [5.523, 10.07, 20.7], [0.39, 7.856, 18.363], [0.517, 10.148, 12.888], [4.273, 3.08, 16.995], [0.6, 6.366, 14.264], [5.707, 4.374, 15.069], [0.768, 6.876, 17.495], [5.871, 1.865, 15.173], [6.33, 9.926, 16.801], [0.605, 5.25, 15.032], [5.784, 3.116, 15.024]]}, "structure_after_r2SCAN": {"cell_angstrom": [10.5, 10.5, 28.0], "elements": "O O O Si O O Si Si O O O O O O Si O O Si Si O O O Si O O Si Si Si Si O O O Si Si O O O O O O O O O Si O Si O O O O O O Si Si Si O Si O Si O Si O O Si O Si Si O O O O O O O Hf O O O Hf O O O Hf O O O O Hf Hf Hf O Hf Hf Hf O Hf Hf O Hf O Hf Hf O O O Hf Hf O O O O O Hf O O O Hf O O O Hf Hf O Hf O Hf Hf O O O O O O O O O Hf O O O O O O O B B O B O O O O O B", "tags": "0010101110110011100001100000111101010111100011001100110001111111000011002121222112111212221121211121112122122111121222122221211111122211222212121111111111", "positions_angstrom": [[1.993, 1.491, 9.073], [4.124, 2.274, 7.676], [2.522, 8.628, 12.593], [9.264, 4.665, 6.152], [8.863, 9.284, 10.427], [5.684, 2.677, 5.645], [4.612, 10.007, 9.714], [3.615, 3.932, 11.444], [7.833, 1.114, 10.238], [8.797, 4.752, 7.707], [7.552, 7.987, 12.211], [0.825, 5.835, 10.051], [2.145, 7.383, 8.136], [10.11, 0.345, 8.829], [6.362, 5.127, 10.824], [1.136, 10.504, 11.612], [3.444, 3.607, 9.882], [0.971, 0.713, 8.066], [4.201, 2.12, 6.07], [4.209, 0.537, 5.708], [8.827, 8.846, 6.162], [3.604, 2.537, 12.285], [8.641, 10.497, 9.387], [0.707, 1.694, 6.783], [6.186, 9.282, 6.141], [2.077, 8.446, 6.904], [9.853, 7.606, 6.471], [4.667, 9.713, 6.529], [4.618, 1.318, 11.953], [4.968, 7.924, 12.474], [7.712, 4.87, 11.698], [6.555, 4.459, 9.361], [0.854, 7.152, 9.101], [8.934, 3.816, 11.458], [7.365, 2.613, 7.776], [5.067, 4.611, 11.62], [4.688, 10.034, 8.118], [5.883, 9.232, 10.386], [0.624, 6.6, 12.736], [0.928, 8.295, 10.269], [4.334, 10.509, 12.835], [10.065, 7.369, 8.098], [2.804, 2.816, 5.498], [7.881, 3.848, 8.693], [3.229, 9.327, 10.177], [7.567, 1.388, 11.819], [1.689, 9.894, 7.508], [1.978, 3.761, 7.774], [10.386, 4.274, 11.9], [6.154, 6.675, 10.477], [3.549, 8.567, 6.228], [7.71, 10.076, 8.165], [3.99, 8.95, 13.26], [0.954, 5.449, 11.653], [2.926, 2.761, 8.643], [8.186, 3.61, 5.479], [1.425, 3.113, 6.389], [4.574, 0.99, 10.354], [8.549, 9.215, 11.995], [7.771, 10.503, 12.599], [6.126, 7.978, 11.394], [8.641, 2.475, 12.315], [6.104, 1.936, 12.149], [1.962, 9.151, 11.152], [9.304, 6.249, 5.735], [7.235, 2.443, 6.153], [7.643, 9.903, 6.554], [7.726, 0.898, 5.863], [8.924, 3.479, 9.872], [2.451, 4.911, 11.94], [0.268, 4.088, 5.818], [0.856, 7.983, 5.92], [7.825, 5.095, 22.198], [8.83, 10.536, 16.296], [1.281, 3.342, 21.822], [1.176, 5.043, 18.169], [7.823, 1.595, 22.194], [-0.191, 10.343, 20.437], [9.196, 8.592, 20.724], [3.511, 10.457, 16.619], [9.936, 9.286, 12.838], [-0.193, 3.344, 20.435], [7.486, 6.726, 17.916], [6.447, 1.745, 17.98], [8.893, 5.079, 18.612], [2.532, 10.35, 20.239], [3.652, 8.61, 18.494], [1.281, 10.343, 21.824], [1.282, 6.841, 21.818], [6.532, 6.842, 21.826], [0.861, 10.402, 16.575], [2.314, 3.341, 18.077], [3.948, 8.595, 20.721], [2.257, 10.381, 18.169], [2.576, 8.595, 22.19], [-0.249, 1.679, 17.01], [4.678, 5.308, 16.74], [0.539, 0.481, 13.924], [6.528, 3.342, 21.823], [3.318, 6.792, 16.565], [4.82, 8.646, 16.717], [7.686, 3.382, 18.183], [0.133, 1.594, 22.25], [1.141, 1.606, 18.472], [2.576, 5.092, 22.189], [9.195, 1.593, 20.723], [7.516, 10.372, 17.896], [5.384, 8.596, 22.251], [5.057, 3.342, 20.433], [1.067, 8.702, 18.671], [6.595, 8.62, 18.182], [8.909, 3.308, 16.606], [4.807, 1.454, 16.803], [2.534, 6.844, 20.235], [4.196, 8.697, 14.799], [5.06, 6.844, 20.436], [3.943, 1.592, 20.723], [0.134, 5.096, 22.248], [5.885, 6.914, 16.566], [7.783, 10.343, 20.24], [6.531, 10.343, 21.823], [9.193, 5.093, 20.723], [7.826, 8.593, 22.196], [-0.36, 5.098, 16.681], [0.135, 8.59, 22.249], [2.205, 6.825, 18.194], [-0.228, 9.597, 15.159], [8.551, 6.337, 16.38], [0.454, 7.858, 14.735], [3.685, 1.555, 18.583], [6.351, 4.833, 17.866], [7.782, 6.843, 20.24], [-0.19, 6.842, 20.429], [5.383, 5.093, 22.248], [8.936, 1.548, 18.572], [0.951, 3.194, 16.529], [3.946, 5.093, 20.719], [5.382, 1.592, 22.249], [2.529, 3.338, 20.236], [2.574, 1.594, 22.199], [3.661, 5.161, 18.573], [7.779, 3.346, 20.239], [9.152, 8.469, 18.455], [5.062, 10.344, 20.43], [-0.063, 8.126, 18.122], [0.413, 10.35, 12.747], [3.848, 3.342, 16.699], [0.498, 6.626, 14.13], [5.266, 4.667, 14.776], [0.303, 7.109, 17.301], [5.519, 2.17, 14.918], [6.032, 10.306, 16.477], [0.394, 5.507, 14.879], [5.387, 3.414, 14.741]]}, "run_times": ["melt and quench of 2 cells with the learned potential PET-MAD, 64 runs (154 atoms): 2,157 to 5,452 s each on 4 vCPUs (AMD EPYC, Intel Xeon).", "r²SCAN relaxation, 128 runs (154 atoms): 102 to 802 s each on 16 vCPUs (AMD EPYC, Intel Xeon).", "HSE06 single point, 4 runs (154 atoms): 323 to 417 s each on 16 vCPUs (AMD EPYC)."]}